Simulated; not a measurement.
{"formula": "Li(O2)4", "space_group": "R-3m", "property": "magnetic ordering temperature, exchange couplings and magnons", "method": {"name": "r²SCAN linear response, with a classical Monte Carlo", "program": "The DFT code and UppASD 6.0.2", "known_error": "Our tests had too few crystals with such spins to give its error, but a weak ferromagnet's temperature can be over ten times too high."}, "notes": ["These values belong to the calculated collinear order, which may well not be the real one, and another order would have others.", "The spins are turned slightly, with all the electrons free to relax, and the energy is mapped on E = −Σ J e·e over pairs of unit vectors, so a positive J favours parallel spins.", "The response is on a k-mesh of 891 points, with 102 empty bands and a smearing of 0.1 eV.", "The Curie–Weiss temperature is much rougher than an ordering temperature, and can have the wrong sign where couplings compete.", "An element's sites are numbered as they come in the structure.", "The remaining notes are on the crystal's structure and ground state.", "r²SCAN can give a metal moments that are too large, or that the real one lacks, and can choose the wrong order."], "caution": "Some of these results are doubtful; see the notes after them.", "values": {"curie_temperature_K": null}, "structure": {"cell": {"a": 5.764, "c": 11.387}, "sites": [["Li", "3a", 0, 0, 0], ["O", "6c", 0, 0, 0.4472], ["O", "18h", 0.1661, 0.8339, 0.7789]], "relaxed_in": "r²SCAN", "starting_structure": "a calculated one from the Materials Project"}, "ground_state": {"method": "r²SCAN", "program": "dft", "energy_above_hull_meV_per_atom": 56, "magnetic_order": "ferrimagnetic", "kind_of_order_is_decided_in_this_method": false}, "notes_on_the_results": {"notes": ["None of the figures below is given as a value, since its spins lie on molecules or small clusters, whose atoms turn together, and the model takes each atom for a spin of its own.", "An oxide or a halide without a gap is often a false metal, whose couplings can be far from the real crystal's.", "In this calculation it is a metal. Its spins are O1 0.90 and O2 0.80 μB, with what they induce around them.", "The chief couplings in meV, each with the first atom's number of such neighbours and how their spins lie: O1–O1 +781.5 (1 at 1.20 Å, parallel); O2–O2 +635.9 (1 at 1.24 Å, parallel), +4.6 (2 at 2.87 Å, parallel), +6.5 (2 at 2.89 Å, parallel), +0.17 (2 at 3.05 Å, parallel); O1–O2 +0.11 (6 at 2.88 Å, opposed), −14.5 (6 at 3.13 Å, opposed).", "All of one atom's couplings add up to: O1 +868, O2 +678 meV. In such a sum each counts as positive where it favours this order. The model fades them out between 7 and 14 Å, and each sum is of the faded ones, though the chief couplings are given whole. In the model, parallel spins lie 42 meV per spin above this order, with the structure held.", "In the model this order is stable against every small turn, so no spiral, canting or other order lies lower.", "In a classical Monte Carlo (UppASD) it orders at 222 K, against 3100 K in mean field. Many other orders have almost the same energy, and the order in which the simulated sample began may only be frozen in, so the Monte Carlo's figure is an upper bound. The Curie–Weiss temperature is +2500 K. In a ferrimagnet the Curie–Weiss temperature describes only the susceptibility far above the transition, and says little about the transition itself.", "Magnons, by UppASD's linear spin-wave theory without anisotropy: their band is 3660 meV wide, and the stiffness D of ħω = Dq² is 166 meV Å², the geometric mean of three principal values that run from 25 to 430. That is an exchange stiffness A of 1.8 pJ/m. The higher magnons would be broadened by the electrons' spin flips. The model holds these small moments at a fixed size, so its magnons may be far off.", "The remaining notes are on the crystal's structure and ground state.", "The crystal's relaxation moved far from the starting structure.", "The crystal's relaxation began in space group C2 with 9 atoms in the primitive cell, and ended within 0.03 Å of the higher symmetry of space group R-3m.", "The magnetic order is undecided, since the lowest states are too close to rank with confidence.", "The crystal's O₂ or O₃ groups have unpaired electrons, which r²SCAN spreads into a band. The superoxides of K, Rb and Cs are really insulators (Kováčik et al., 2012, arXiv:1206.1423), and this crystal may well be one too."]}, "run_times": {"this_property": ["r²SCAN single point (9 atoms, 144 k-points, spin-polarised, light settings): 9 s on 4 vCPUs (AMD EPYC).", "r²SCAN single point with exchange couplings (9 atoms, 891 k-points, spin-polarised): 69 min on 16 vCPUs (AMD EPYC).", "UppASD, classical Heisenberg Monte Carlo temperature scan with the model's ground state and spin waves (8 spins and 3,380 couplings per cell, supercells of some thousands of spins): 28 s on 16 vCPUs (AMD EPYC).", "Together these used 18 vCPU-hours."]}}